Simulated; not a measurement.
{"formula": "Fe2IrO6", "space_group": "P4_2/mnm", "property": "magnetocrystalline anisotropy and orbital moments", "method": {"name": "r²SCAN with spin–orbit coupling, by second variation with a local stand-in for r²SCAN's exchange–correlation kernel in the spins' response", "program": "dft", "known_error": "On 20 ferromagnetic metals in our tests, given their measured structures and orders, it had the measured easy direction for 15 and the anisotropy constant within a factor of two for 10, but another order can reverse its sign."}, "notes": ["These values belong to the calculated collinear order, which may well not be the real one, and another order would have others.", "The finest k-mesh has 1,728 points, with 110 empty bands and a smearing of 0.1 eV.", "An element's sites are numbered as they come in the structure.", "The remaining notes are on the crystal's structure and ground state.", "The magnetic orders were compared without spin–orbit coupling, which is strong on Ir, and can change which is lowest.", "r²SCAN+U can choose the wrong magnetic order, or give one to a crystal that really has none."], "caution": "The crystal's structure or ground state is in some doubt; see the notes after the results.", "structure": {"cell": {"a": 4.54, "c": 9.13}, "sites": [["Fe", "4e", 0, 0, 0.3329], ["Ir", "2a", 0, 0, 0], ["O", "4f", 0.2933, 0.2933, 0], ["O", "8j", 0.3038, 0.3038, 0.3374]], "relaxed_in": "r²SCAN+U (U = 2.5 eV on Fe)", "starting_structure": "a guess, made by putting other elements into another crystal's structure, and relaxing or resizing it with learned potentials"}, "values": {"anisotropy_constant_MJ_per_m3": null}, "ground_state": {"method": "r²SCAN+U", "program": "dft", "energy_above_hull_meV_per_atom": 25, "magnetic_order": "antiferromagnetic"}, "notes_on_the_results": {"notes": ["None of the figures below is given as a value, since it is an oxide or a halide that comes out as a metal, which is often false and then spoils the anisotropy.", "Spin–orbit coupling is added to the collinear state by second variation. In r²SCAN the spin moments within atomic spheres are Fe ±3.60, Ir ±0.58, O2 ±0.07 μB. This calculation leaves out the U, so its moments and gap differ from the ground state's. The magnetic atoms are taken to be those of Fe and Ir.", "The easy axis comes out as c. Spins at right angles to it, along a, cost 3.59 meV per magnetic atom more, so K = 18.35 MJ/m³, to within about 0.81 from the k-points and their smearing.", "Orbital moments within atomic spheres, in second variation, with the spins along c and then along a, and positive where parallel to the atom's spin: Fe 0.027 and 0.021; Ir 0.055 and −0.025; O1 −0.012 and 0.004; O2 0.004 and 0.006 μB.", "In the calculated order, spins are parallel out to 3.05 Å, and opposed in all of the Fe–Fe pairs at 3.55 Å and in all of the Fe–Ir pairs at 3.55 Å. The real crystal's pattern can be another.", "The remaining notes are on the crystal's structure and ground state.", "Learned potentials relaxed some other structures of this formula and put them higher, and DFT didn't calculate them, so one may still be lower.", "The crystal comes out as a metal with its U, which suits insulators: a U favours moments, and an order of charges or orbitals that would open a gap can be missed."]}, "run_times": {"this_property": ["r²SCAN single point with force-theorem magnetic anisotropy, 2 runs (18 atoms, 216 k-points, spin-polarised): 51 s and 2.6 min (1,728-point k-mesh for the non-self-consistent bands) on 16 vCPUs (AMD EPYC).", "pymatgen, Ewald sums of magnetic dipoles: 1 s on 4 vCPUs (AMD EPYC).", "Together these used 55 vCPU-minutes."]}}